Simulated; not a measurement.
{"formula": "Ba3Al5", "space_group": "P6_3/mmc", "property": "Bader charges", "method": {"name": "r²SCAN, with Bader's analysis of the density", "program": "our DFT code", "known_error": "In our tests on over 100 crystals, our DFT code's and VASP's mean charges of an element differed by 0.01 e in the median, and by about 0.3 e at most, in perchlorates, where our DFT code's match a calculation with all the electrons."}, "notes": ["Sites are numbered by element in the order of the structure's list, and are given only where an element's atoms differ by 0.05 e or more.", "A Bader charge is not an oxidation state: in a salt it's usually smaller, and in an alloy it also counts how the atoms share the space.", "Our own script averages the atoms' charges, and gives any maximum of the density on a bond between two like atoms of a non-metal or metalloid to those atoms.", "Electrons between the atoms, as in an electride, count as an atom's unless the density has a maximum there."], "values": {"mean_charges_e": {"Ba": 1.07, "Al": -0.64}, "charges_of_unlike_sites_e": {"Ba1": 1.17, "Ba2": 1.02, "Al1": -0.93, "Al2": -0.44}, "mean_basin_volumes_Å3": {"Ba": 30.0, "Al": 28.9}}, "structure": {"cell": {"a": 6.04, "c": 14.859}, "sites": [["Ba", "2a", 0, 0, 0], ["Ba", "4f", "1/3", "2/3", 0.126], ["Al", "4f", "1/3", "2/3", 0.6159], ["Al", "6h", 0.8438, 0.6876, 0.25]], "relaxed_in": "r²SCAN", "starting_structure": "a calculated one from the Materials Project"}, "ground_state": {"method": "r²SCAN", "program": "our DFT code", "energy_above_hull_meV_per_atom": 4, "magnetic_order": "none"}, "run_times": {"this_property": ["Our DFT code, r²SCAN single point with Bader charges (16 atoms, 256 k-points): 37 s on 4 vCPUs (AMD EPYC)."]}}